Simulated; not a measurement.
{"formula": "Cu4I2BrCl", "space_group": "I-42m", "property": "effective masses", "method": {"name": "r²SCAN without spin–orbit coupling or phonons, as the bare bands' conductivity masses, averaged over each edge's carriers at 300 K", "program": "The DFT code and BoltzTraP2 26.3.1"}, "notes": ["A carrier's mass is the harmonic mean over directions.", "The distance to the next band is the least at one k-point, among the states within 0.1 eV of the edge.", "Spin–orbit coupling on its heavy atoms can change the masses markedly.", "Spin–orbit coupling splits a degenerate valence top, and can make the holes' density-of-states mass lighter.", "The remaining notes are on the crystal's structure and ground state.", "r²SCAN binds monovalent Cu in halides too weakly against divalent Cu and the metal, by 0.3 to 0.5 eV for each Cu atom in our tests against measurement. So it makes the real CuCl, CuBr and CuI unstable, and halides with less Cu too stable.", "r²SCAN puts Cu's and Ag's filled d levels too high, so such a compound's gap is typically 1 to 2 eV too narrow, and can close."], "caution": "Some of these results are doubtful; see the notes after them.", "structure": {"cell": {"a": 5.826, "c": 11.335}, "sites": [["Cu", "8i", 0.2398, 0.2398, 0.3865], ["I", "4d", 0, 0.5, 0.25], ["Br", "2a", 0, 0, 0], ["Cl", "2b", 0, 0, 0.5]], "relaxed_in": "r²SCAN", "starting_structure": "a calculated one from the Alexandria database"}, "values": {"electron_mass_mₑ": 0.23, "electron_masses_by_direction_mₑ": {"in the ab plane": 0.24, "along c": 0.22}, "electron_density_of_states_mass_mₑ": 0.22, "effective_density_of_conduction_states_at_300_K_per_cm3": 2.6e+18, "conduction_bottom_at": "Γ", "distance_to_the_next_conduction_band_eV": 2.04, "hole_mass_mₑ": 1.2, "hole_masses_by_direction_mₑ": {"in the ab plane": 1.2, "along c": 1.3}, "hole_density_of_states_mass_mₑ": 2.5, "effective_density_of_valence_states_at_300_K_per_cm3": 1e+20, "valence_top_at": "Γ", "distance_to_the_next_valence_band_eV": 0.0}, "ground_state": {"method": "r²SCAN", "program": "dft", "energy_above_hull_meV_per_atom": 53, "magnetic_order": "none"}, "notes_on_the_results": {"notes": ["Two bands meet at the valence top, to within 5 meV.", "The gap of these bands, 1.19 eV, is well under HSE06's with spin–orbit coupling, 2.18, so a light band's mass is probably too light."], "on_the_method": {"known_error": "These bands' gap is far from HSE06's, which our tests don't cover, and a light band's mass can then be off by a factor of two or more."}}, "run_times": {"this_property": ["r²SCAN single point with band energies, 3 runs (8 atoms, 75 k-points): from 24 s (bands at 30 k-points) to 66 s (bands at 122 k-points) on 4 vCPUs (Intel Xeon), summing to 2.3 min.", "r²SCAN single point with band energies, 3 runs (8 atoms, 75 k-points): from 15 s to 40 s (both of those: bands at 320 k-points) on 16 vCPUs (Intel Xeon), summing to 71 s.", "BoltzTraP2, band interpolation and Boltzmann transport (8 atoms, 4 bands, 521 irreducible k-points): 13 s on 4 vCPUs (Intel Xeon).", "Together these used 29 vCPU-minutes."]}}